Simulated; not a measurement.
{"formula": "ScRuB4", "space_group": "Pbam", "property": "Mössbauer parameters", "of": {"nucleus": "99Ru"}, "method": {"name": "r²SCAN", "program": "dft", "known_error": "In our tests its isomer shifts missed 11 measured ones by 0.06 mm/s on average, of a range of 1.9."}, "notes": ["The parameters are for atoms at rest. Velocities are for the γ ray of 89.4 keV. The coupling is eQVzz, for the excited level's tabulated quadrupole moment Q of +231 mb (Stone, IAEA, INDC(NDS)-0833, 2021).", "The isomer shift is against Ru metal, from the density at the nucleus by a straight line that is fitted to the measured shifts of 11 sites. Four of those are complex ions, which we calculated in salts of our own choice. We haven't compared this nucleus's calculated couplings with measured ones."], "structure": {"cell": {"a": 5.834, "b": 11.251, "c": 3.439}, "sites": [["Sc", "4g", 0.1297, 0.1497, 0], ["Ru", "4g", 0.1424, 0.4064, 0], ["B", "4h", 0.0214, 0.6946, 0.5], ["B", "4h", 0.1146, 0.5489, 0.5], ["B", "4h", 0.1333, 0.9711, 0.5], ["B", "4h", 0.2048, 0.8136, 0.5]], "relaxed_in": "r²SCAN", "starting_structure": "a calculated one from the Open Quantum Materials Database"}, "values": {"sites": {"Ru": {"isomer_shift_mm_per_s": -0.2, "quadrupole_coupling_mm_per_s": 0.28, "Vzz_1e21_V_per_m2": 3.67, "asymmetry": 0.73, "Vzz_axis": "along c"}}}, "ground_state": {"method": "r²SCAN", "program": "dft", "energy_above_hull_meV_per_atom": 25, "magnetic_order": "none"}, "notes_on_the_results": {"notes": ["By Löwdin's projections, Ru's d orbitals hold 7.10 electrons, and dxy + dx²−y² − (dxz + dyz)/2 − dz² is +0.24, with z along the axis of Vzz. These counts move charge from anions to cations, so they compare only between sites with like neighbours, and to about 0.03 electron. A positive imbalance makes Vzz more positive, but uneven p orbitals, which aren't counted, often outweigh it."]}, "run_times": {"this_property": ["r²SCAN single point with electric field gradients, 2 runs (24 atoms): 11 s (360 k-points) and 28 s (832 k-points) on 16 vCPUs (Intel Xeon).", "r²SCAN single point (24 atoms, 360 k-points): 25 s on 16 vCPUs (Intel Xeon).", "Together these used 17 vCPU-minutes."]}}